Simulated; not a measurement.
{"formula": "Mn2MoAl", "space_group": "Fm-3m", "property": "magnetic ground state among collinear orders", "method": {"name": "r²SCAN", "program": "dft", "known_error": "On metals of V to Ni other than oxides and halides in our tests, it told rightly whether a magnet has a net moment or is an antiferromagnet in 82 of 96, made strong magnets' net moments 14% too large on average, and gave moments to 13 of 22 that have no magnetic order. Its competing phases and elements may have used any of our builds. Put on one zero, their energies agreed within 0.13 meV per atom in nine of ten, but about one magnetic run in fifty ended in another state."}, "notes": ["The moments are spins alone, and a site's is that within a sphere whose radius is about 0.4 of its atom's shortest bond.", "Moments that are too large can reverse the polarisation's sign, as they do in iron.", "In our tests r²SCAN made most magnetic metals' net moments too large, a few by over half. A weak moment can be several times too large, and even a large one may not be real.", "r²SCAN's large moments on Mn made several metals' volumes over 5% too large in our tests."], "caution": "Some of these results are doubtful; see the notes after them.", "structure": {"cell": {"a": 6.141}, "sites": [["Mn", "8c", 0.25, 0.25, 0.25], ["Mo", "4a", 0, 0, 0], ["Al", "4b", 0.5, 0.5, 0.5]], "relaxed_in": "r²SCAN", "starting_structure": "a calculated one from the Open Quantum Materials Database"}, "values": {"magnetic_order": "ferrimagnetic", "kind_of_order_is_decided_in_this_method": true, "net_moment_μB_per_formula_unit": 5.34, "magnetisation_T": 1.07, "site_moments_μB": {"Mn": 3.39, "Mo": -1.13, "Al": -0.06}, "spin_polarisation_at_fermi_level_percent": -15, "list_of_orders": [{"order": "parallel spins on Mn with Mo opposed", "energy_meV_per_magnetic_atom": 0}, {"order": "spins opposed in all of the Mn–Mo pairs at 2.66 Å and 1/6 of the Mn–Mn pairs at 3.07 Å (1.2 μB on only half of the Mo)", "energy_meV_per_magnetic_atom": 70}, {"order": "spins opposed in 3/4 of the Mn–Mo pairs at 2.66 Å and half of the Mn–Mn pairs at 3.07 Å (0.5 μB on Mo)", "energy_meV_per_magnetic_atom": 116}]}, "ground_state": {"method": "r²SCAN", "program": "dft", "energy_above_hull_meV_per_atom": 73}, "notes_on_the_results": {"notes": ["By their coarse meshes of k-points, the list's energies can be several meV off.", "The polarisation is averaged over about 0.1 eV, and is negative since it favours the minority spin.", "This is the lowest state found from eight collinear starts. The list's distances and energies, per Mn, are from rougher runs with fewer k-points, on the structure relaxed from parallel spins. With the two compared states relaxed and with the full k-points, the best other state of short period whose large spins aren't parallel (spins opposed in 2/3 of the Mn–Mn pairs at 3.07 Å) lies 108 meV per Mn higher. An order that turns over less often, as with two layers up and two down, or unevenly, as with one spin in four, lies closer to parallel spins, at +57 meV per Mn with the full k-points, but isn't counted as the best other state. The list leaves out further states, from +145 up.", "The best other state, which lay at +145 meV per Mn in the rougher runs, has relaxed into a structure that differs from the ground state's by a strain of up to 4.2%. A start with parallel spins that is relaxed from there reaches no clearly lower form."]}}